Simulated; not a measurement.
{"formula": "V2CrZn", "space_group": "P4/mmm", "property": "magnetic ordering temperature, exchange couplings and magnons", "method": {"name": "r²SCAN linear response, with a classical Monte Carlo", "program": "The DFT code and UppASD 6.0.2"}, "notes": ["The spins are turned slightly, with all the electrons free to relax, and the energy is mapped on E = −Σ J e·e over pairs of unit vectors, so a positive J favours parallel spins.", "The Curie–Weiss temperature is much rougher than an ordering temperature, and can have the wrong sign where couplings compete.", "A coupling's neighbours are the number of such pairs that an atom of its first site has, on average."], "caution": "Some of these results are doubtful; see the notes after them.", "structure": {"cell": {"a": 2.962, "c": 5.896}, "sites": [["V", "2g", 0, 0, 0.2282], ["Cr", "1c", 0.5, 0.5, 0], ["Zn", "1d", 0.5, 0.5, 0.5]], "relaxed_in": "r²SCAN", "starting_structure": "a calculated one from the Alexandria database"}, "values": {"neel_temperature_K": 214, "mean_field_temperature_K": 250, "curie_weiss_temperature_K": 17, "model_keeps_the_order": true, "magnon_bandwidth_meV": 224, "fastest_magnon_speed_km_per_s": 59, "mean_spins_by_hirshfeld_partitioning_μB": {"V": 0.67}, "chief_couplings": [{"pair": "V–V", "distance_Å": 2.69, "neighbours": 1, "spins": "opposed", "J_meV": -13.4}, {"pair": "V–V", "distance_Å": 2.96, "neighbours": 4, "spins": "parallel", "J_meV": 4.9}, {"pair": "V–V", "distance_Å": 3.21, "neighbours": 1, "spins": "opposed", "J_meV": -7.1}, {"pair": "V–V", "distance_Å": 4.0, "neighbours": 4, "spins": "opposed", "J_meV": 5.2}, {"pair": "V–V", "distance_Å": 4.19, "neighbours": 4, "spins": "parallel", "J_meV": 1.0}, {"pair": "V–V", "distance_Å": 4.36, "neighbours": 4, "spins": "opposed", "J_meV": -1.8}, {"pair": "V–V", "distance_Å": 4.98, "neighbours": 4, "spins": "opposed", "J_meV": -1.4}, {"pair": "V–V", "distance_Å": 5.27, "neighbours": 4, "spins": "opposed", "J_meV": -1.9}]}, "ground_state": {"method": "r²SCAN", "program": "dft", "energy_above_hull_meV_per_atom": null, "magnetic_order": "antiferromagnetic"}, "notes_on_the_results": {"notes": ["The state that began with all its spins parallel has lost its moments, and lies 8.9 meV per spin above this order in r²SCAN, which is far less than parallel spins do in the model. So its spins don't follow the model, and none of these values can be relied on.", "In this calculation it is a metal. The spins of V are given the atoms' own moments, by Hirshfeld's partitioning, since the DFT code's figure for the moment that turns with each is much smaller, or of the other sign. The magnons depend on that choice, and are rough.", "All of one atom's couplings add up to: V +64.7 meV. In such a sum each counts as positive where it favours this order. The model fades them out between 12 and 24 Å, and each sum is of the faded ones, though the chief couplings are given whole. Couplings that aren't listed change these sums markedly. In the model, parallel spins lie 30 meV per spin above this order, with the structure held.", "In the model this order is stable against every small turn, so no spiral, canting or other order lies lower.", "Moments this small change their size as they turn, which the model leaves out, so the temperatures may be wrong by a factor of two or more.", "The magnons are from linear spin-wave theory without anisotropy. The higher magnons would be broadened by the electrons' spin flips. The model holds these small moments at a fixed size, so its magnons may be far off.", "The response is on a k-mesh of 1,728 points, with a smearing of 0.1 eV.", "A metal's distant couplings converge slowly. In our test on 142 metals of up to 16 atoms, by the force theorem, a k-mesh 1.5 times as fine, with the couplings faded out by 36 Å, changed the mean-field temperature by a median 1%. It changed those stiffnesses and magnon speeds that we would give as values by a median 3%, and one in ten by over 14%, and it reversed the order's stability against small turns in 9 of the metals.", "The remaining notes are on the crystal's structure and ground state.", "The energy above the hull isn't given, since it didn't pass our checks.", "DFT often gives a metal weak moments that the real one lacks, so this one's may not be real."]}, "run_times": {"this_property": ["r²SCAN single point (4 atoms, 294 k-points, spin-polarised, light settings): 5 s on 4 vCPUs (AMD EPYC).", "r²SCAN single point with exchange couplings (4 atoms, 1,728 k-points, spin-polarised): 16 min on 4 vCPUs (Intel Xeon).", "UppASD, classical Heisenberg Monte Carlo temperature scan with the model's ground state and spin waves (2 spins and 2,228 couplings per cell, supercells of some thousands of spins): 6.9 min on 4 vCPUs (AMD EPYC).", "Together these used 90 vCPU-minutes."]}}